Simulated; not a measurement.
{"formula": "La2MgGeO6", "space_group": "R-3", "property": "infrared spectrum", "method": {"name": "r²SCAN, from the harmonic vibrations at Γ and the Born charges", "program": "dft", "known_error": "In our tests of r²SCAN on 200 measured infrared and Raman lines of 41 crystals, half of the frequencies were within 1.6% and nine in ten within 7%, soft ones worst, but no intensity was compared with a measurement."}, "notes": ["By symmetry, the optical modes are 4Ag + 4Eg, seen in Raman spectra alone; and 5Au + 5Eu, seen in infrared spectra alone.", "The lines are at their harmonic, transverse frequencies. Stability away from Γ wasn't calculated. Only some are described one by one, mostly the strongest. Intensities are areas, averaged over directions and for a mole of the formula as it's written. A relative one has the largest as 100, and is null where symmetry forbids the line. Brackets give the direction of the field that is absorbed. Only the main shares of the kinetic energy are given. A line with no motion named may still stretch bonds.", "The remaining notes are on the crystal's structure and ground state.", "The gap in r²SCAN is typically 20 to 30% too narrow, by our tests."], "values": {"infrared_active_lines": 10, "strongest_line_cm-1": 366, "its_intensity_km_per_mol": 3406, "total_intensity_km_per_mol": 8363, "highest_polar_longitudinal_frequency_cm-1": 692, "lines": [{"frequency_cm-1": 43, "symmetry": "Eg", "relative_intensity": null, "raman_active": true, "kinetic_energy": "O 86%"}, {"frequency_cm-1": 129, "symmetry": "Au (∥ c)", "relative_intensity": 27, "raman_active": false, "kinetic_energy": "O 43%, La 39%, Ge 16%"}, {"frequency_cm-1": 169, "symmetry": "Eu (⊥ c)", "relative_intensity": 43, "raman_active": false, "kinetic_energy": "La 38%, O 37%, Ge 21%"}, {"frequency_cm-1": 336, "symmetry": "Au (∥ c)", "relative_intensity": 33, "raman_active": false, "kinetic_energy": "O 48%, Ge 38%"}, {"frequency_cm-1": 366, "symmetry": "Eu (⊥ c)", "relative_intensity": 100, "raman_active": false, "kinetic_energy": "O 54%, Ge 24%, Mg 22%"}, {"frequency_cm-1": 387, "symmetry": "Eu (⊥ c)", "relative_intensity": 11, "raman_active": false, "kinetic_energy": "Mg 65%, Ge 29%"}, {"frequency_cm-1": 403, "symmetry": "Au (∥ c)", "relative_intensity": 3, "raman_active": false, "kinetic_energy": "O 81%"}, {"frequency_cm-1": 601, "symmetry": "Au (∥ c)", "relative_intensity": 11, "raman_active": false, "kinetic_energy": "O 93%", "motion": "stretches Ge–O"}, {"frequency_cm-1": 632, "symmetry": "Eu (⊥ c)", "relative_intensity": 15, "raman_active": false, "kinetic_energy": "O 94%", "motion": "stretches Ge–O"}, {"frequency_cm-1": 725, "symmetry": "Ag", "relative_intensity": null, "raman_active": true, "kinetic_energy": "O 100%", "motion": "stretches Ge–O"}], "all_absorbing_lines_cm-1": [129, 169, 275, 336, 366, 382, 387, 403, 601, 632], "their_relative_intensities": [27, 43, 2, 33, 100, 1, 11, 3, 11, 15]}, "structure": {"cell": {"a": 5.521, "c": 13.334}, "sites": [["La", "6c", 0, 0, 0.2506], ["Mg", "3a", 0, 0, 0], ["Ge", "3b", 0, 0, 0.5], ["O", "18f", 0.0148, 0.4495, 0.2477]], "relaxed_in": "r²SCAN", "starting_structure": "a measured one from the Crystallography Open Database"}, "ground_state": {"method": "r²SCAN", "program": "dft", "energy_above_hull_meV_per_atom": 0, "magnetic_order": "none"}, "notes_on_the_results": {"notes": ["The Born charges, as means over directions and each element's atoms, are 4.29 for La, 2.17 for Mg, 3.76 for Ge and −2.42 for O.", "The remaining notes are on the crystal's structure and ground state.", "The crystal's relaxation began in space group R3 with 10 atoms in the primitive cell, and ended within 0.03 Å of the higher symmetry of space group R-3."]}, "run_times": {"this_property": ["r²SCAN DFPT Γ-point phonons, permittivity and Born charges with their ground state (10 atoms, 80 k-points, 96-point k-mesh for the field's response in a reduced basis): 6.6 min on 4 vCPUs (Intel Xeon 6975P-C)."]}}